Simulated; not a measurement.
{"formula": "Ni2CuZn5", "space_group": "I4/mmm", "property": "relaxed structure and formation energy", "method": {"name": "r²SCAN", "program": "dft", "known_error": "On alloys and other crystals with few anions or none in our tests, it missed measured formation enthalpies by 0.05 eV per atom and volumes by 1.5% on average. Its competing phases and elements may have used any of our builds. Put on one zero, their energies agreed within 0.13 meV per atom in nine of ten, but about one magnetic run in fifty ended in another state."}, "notes": ["A learned potential took the relaxation's first steps, and DFT finished it. No distortion of lower symmetry was looked for, except any that an order of spins or orbitals brings, so the crystal may be unstable against one.", "The hull is built from a list of measured and predicted phases of these elements, in the same method. Most of those were relaxed by a learned potential and then loosely by DFT, which in a few left the potential's cell as it was.", "In our tests the cohesive energies of 22 transition metals missed by 0.4 eV per atom on average, and a compound carries its elements' errors in proportion.", "The states at the Fermi level are averaged over about 0.1 eV.", "A label such as Zn1 counts that element's sites, in the structure's order.", "The formation energy is relative to ferromagnetic fcc Ni, fcc Cu and hcp Zn.", "Our list of phases has no other structure of this formula, so none was compared."], "structure": {"cell": {"a": 5.292, "c": 7.02}, "sites": [["Ni", "4c", 0, 0.5, 0], ["Cu", "2a", 0, 0, 0], ["Zn", "2b", 0, 0, 0.5], ["Zn", "8f", 0.25, 0.25, 0.25]], "relaxed_in": "r²SCAN", "before_relaxation": {"source": "a calculated one from the Alexandria database", "space_group": "I4/mmm", "cell": {"a": 5.416, "c": 7.015}, "sites": [["Ni", "4c", 0, 0.5, 0], ["Cu", "2a", 0, 0, 0], ["Zn", "2b", 0, 0, 0.5], ["Zn", "8f", 0.25, 0.25, 0.25]]}}, "values": {"formation_energy_eV_per_atom": -0.16, "energy_above_hull_meV_per_atom": 35, "cohesive_energy_eV_per_atom": 2.73, "band_gap_eV": 0.0, "states_at_fermi_level_per_eV_per_atom": 0.39, "unenhanced_sommerfeld_coefficient_mJ_per_K2_per_mol_of_atoms": 0.92, "density_g_per_cm3": 8.58, "volume_Å3_per_atom": 12.29, "magnetic_order": "none", "dimensions_of_bonding": 3, "is_polar": false, "nearest_neighbours_Å": {"Cu–Zn": 2.57, "Ni–Zn": 2.57, "Zn–Zn": 2.57}, "neighbours": {"Ni": "10 Zn (8 at 2.57 and 2 at 2.65 Å) and 2 Cu at 2.65 Å [cuboctahedron]", "Cu": "8 Zn at 2.57 Å and 4 Ni at 2.65 Å [cuboctahedron]", "Zn1": "8 Zn at 2.57 Å and 4 Ni at 2.65 Å [cuboctahedron]", "Zn2": "4 Ni at 2.57 Å, 2 Cu at 2.57 Å and 6 Zn (2 at 2.57 and 4 at 2.65 Å) [cuboctahedron]"}, "shortest_distances_of_other_pairs_Å": {"Ni–Ni": 3.51}, "lowest_mixture_of_other_formulas": [{"formula": "NiZn", "space_group": "P4/mmm", "share_of_atoms": 0.349, "formation_energy_eV_per_atom": -0.254, "structure_is_from": "the Materials Project"}, {"formula": "Ni16Zn53", "space_group": "Cmce", "share_of_atoms": 0.326, "formation_energy_eV_per_atom": -0.201, "structure_is_from": "the Materials Project"}, {"formula": "Cu5Zn8", "space_group": "I-43m", "share_of_atoms": 0.325, "formation_energy_eV_per_atom": -0.126, "structure_is_from": "the Materials Project"}], "energy_above_that_mixture_meV_per_atom": 35}, "notes_on_the_results": {"notes": ["No lower state came from starting with parallel or opposed spins."]}, "run_times": {"relaxation_and_ground_state": ["The learned potential PET-OMat, first guess at the structure, which DFT may not use (8 atoms): 10 s on 4 vCPUs (AMD EPYC).", "r²SCAN single point, 10 runs: from 6 s (8 atoms, 384 k-points, light settings) to 23 s (16 atoms, 192 k-points, spin-polarised, light settings) on 4 vCPUs (AMD EPYC), summing to 2.1 min.", "r²SCAN single point, 2 runs (16 atoms, 192 k-points, spin-polarised, light settings): 13 s each on 16 vCPUs (AMD EPYC).", "r²SCAN relaxation (8 atoms, 7×7×7 k-mesh, 6 steps): 15 s on 4 vCPUs (AMD EPYC).", "r²SCAN single point with band energies (8 atoms, 432 k-points, bands at 215 k-points): 17 s on 4 vCPUs (AMD EPYC).", "Together these used 18 vCPU-minutes."]}}